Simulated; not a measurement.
{"formula": "WSi", "space_group": "P4/nmm", "property": "phonon-limited electrical resistivity", "method": {"name": "Harmonic phonons and their coupling to the electrons by linear response in r²SCAN, without spin–orbit coupling, and then the Boltzmann equation, whose result our own script scales to the converged plasma energy", "program": "dft", "known_error": "In our tests it gave 0.35 to 1.6 times the measured resistivities of 37 compounds, and typically 0.85 times."}, "notes": ["The mesh of phonons stands for a supercell 13 Å wide. The electrons' smearing of 0.4 eV, with which the phonons were calculated, can hide a weak charge-density wave. For the sums over the Fermi surface, the phonons and their coupling were interpolated onto a much denser mesh.", "The resistivity that is given without an axis is the inverse of the conductivity's mean over directions, the mean free path is a mean too, and the plasma energy a root mean square.", "The mean free path isn't scaled to the converged plasma energy, and its convergence with the mesh for the Fermi surface wasn't checked. With an eighth of the points on the mesh for the Fermi surface, the resistivity comes out within 1%, and the wire's differs by under 1%. The full mesh's density of states is within 3% of the converged one. The phonons' own mesh wasn't refined.", "Spin–orbit coupling is left out, which may matter with W.", "In our tests on 20 superconductors, λ in r²SCAN was typically 1.5 times the value inferred from experiment."], "caution": "Some of these results are doubtful; see the notes after them.", "values": {"resistivity_300K_microohm_cm": 15, "resistivity_by_axis_300K_microohm_cm": {"a": 15, "c": 16}, "resistivity_rise_300K_percent_per_K": 0.39, "resistivity_77K_microohm_cm": 1.7, "resistivity_of_8nm_wire_along_best_of_three_axes_300K_microohm_cm": 43, "current_weighted_mean_free_path_300K_nm": 18, "drude_lifetime_300K_fs": 28, "electronic_thermal_conductivity_by_wiedemann_franz_300K_W_per_m_K": 48, "plasma_energy_eV": 3.4, "plasma_energy_by_axis_eV": {"a": 3.4, "c": 3.4}, "root_mean_square_fermi_speed_1e6_m_per_s": 0.6, "states_of_both_spins_at_fermi_level_per_eV_per_atom": 0.17, "electron_phonon_coupling_lambda": 0.16, "transport_electron_phonon_coupling": 0.16, "phonon_energy_below_which_half_of_the_transport_coupling_lies_meV": 21, "phonon_energy_below_which_half_of_the_resistivity_at_77K_lies_meV": 19}, "structure": {"origin_choice": 2, "cell": {"a": 3.168, "c": 5.576}, "sites": [["W", "2c", 0.25, 0.25, 0.1503], ["Si", "2c", 0.25, 0.25, 0.6248]], "relaxed_in": "r²SCAN", "starting_structure": "a calculated one, made by putting other elements into a structure from the Materials Project or the Crystallography Open Database and relaxing it with the learned potential PET-OMat"}, "ground_state": {"method": "r²SCAN", "program": "dft", "energy_above_hull_meV_per_atom": 6, "magnetic_order": "none"}, "notes_on_the_results": {"notes": ["The density of states is averaged over much less than 0.1 eV, and a mean over that range differs from it.", "In μΩ cm, the resistivity is 1207 times the transport coupling, λ_tr, over the square of the plasma energy in eV, times 0.91 for how fully 300 K excites the phonons, and times 1.02 for the rest: the current favours the states that scatter least, and the bands change within kT of the Fermi level. The rise with temperature and the value at 77 K are by Ziman's formula, which at 77 K lay 10 to 80% above the full Boltzmann equation in our tests.", "The wire is a square one along c, the best of three directions at right angles, whose walls scatter every electron diffusely. Wires in other directions may differ: in our two tests on cubic metals, they gave up to 7% more in NiAl, and about twice as much in ReO₃."]}, "run_times": {"this_property": ["r²SCAN single point (4 atoms, 150 k-points): 4 s on 4 vCPUs (Intel Xeon 6975P-C).", "r²SCAN relaxation, 2 runs (4 atoms): 5 s (648 k-points, 4 steps) and 8 s (3,600 k-points, 5 steps) on 4 vCPUs.", "r²SCAN DFPT electron–phonon coupling with its ground state, Boltzmann resistivity and Eliashberg equations (4 atoms, 864 k-points, 32-point q-mesh, 16,384-point fine k- and q-mesh): 6.2 min on 16 vCPUs (AMD EPYC).", "Together these used 1.7 vCPU-hours."]}}